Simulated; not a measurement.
{"formula": "BiIrS", "space_group": "P2_13", "property": "relaxed structure and formation energy", "method": {"name": "r²SCAN", "program": "dft", "known_error": "On compounds other than oxides and halides in our tests, it missed measured formation enthalpies by 0.06 eV per atom and volumes by 1.6% on average. Its competing phases and elements may have used any of our builds. Put on one zero, their energies agreed within 0.13 meV per atom in nine of ten, but about one magnetic run in fifty ended in another state."}, "notes": ["A learned potential took the relaxation's first steps, and DFT finished it. No distortion of lower symmetry was looked for, except any that an order of spins or orbitals brings, so the crystal may be unstable against one.", "The values with spin–orbit coupling rest on a further run, with no atom moved. All the others leave it out. In our tests on four compounds of Pb, formation energies lay 0.12 eV per atom below measured enthalpies on average without the coupling, and 0.03 below with it.", "The hull is built from a list of measured and predicted phases of these elements, in the same method. Most of those were relaxed by a learned potential and then loosely by DFT, which in a few left the potential's cell as it was.", "In our tests the cohesive energies of 22 transition metals missed by 0.4 eV per atom on average, and a compound carries its elements' errors in proportion.", "Without spin–orbit coupling, which lowers free atoms of Tl, Pb, Bi and Po, the cohesive energy is too high.", "The formation energy is relative to rhombohedral Bi, fcc Ir and orthorhombic S₈.", "Without spin–orbit coupling, the gap in r²SCAN of a compound of Pb, Bi or Po can be far wider than the real one, as it is in PbTe and Bi₂Te₃.", "With spin–orbit coupling a gap in r²SCAN is usually too narrow, so it needn't be nearer the real one than the gap without."], "structure": {"cell": {"a": 6.185}, "sites": [["Bi", "4a", 0.3711, 0.3711, 0.3711], ["Ir", "4a", 0.0217, 0.0217, 0.0217], ["S", "4a", 0.6175, 0.6175, 0.6175]], "relaxed_in": "r²SCAN", "before_relaxation": {"source": "a calculated one from the Materials Project", "space_group": "P2_13", "cell": {"a": 6.219}, "sites": [["Bi", "4a", 0.3714, 0.3714, 0.3714], ["Ir", "4a", 0.0226, 0.0226, 0.0226], ["S", "4a", 0.6183, 0.6183, 0.6183]]}}, "values": {"formation_energy_eV_per_atom": -0.344, "energy_above_hull_meV_per_atom": 0, "cohesive_energy_eV_per_atom": 4.46, "band_gap_eV": 0.96, "gap_is_direct": false, "least_direct_gap_eV": 1.33, "density_g_per_cm3": 12.16, "volume_Å3_per_atom": 19.72, "magnetic_order": "none", "formation_energy_with_spin_orbit_eV_per_atom": -0.298, "band_gap_with_spin_orbit_eV": 0.78, "least_direct_gap_with_spin_orbit_eV": 1.14, "dimensions_of_bonding": 3, "is_polar": false, "nearest_neighbours_Å": {"Ir–S": 2.46, "Bi–S": 2.64}, "neighbours": {"Bi": "1 S at 2.64 Å and 3 Ir at 2.69 Å [3 more S at 3.41 Å]", "Ir": "3 S at 2.46 Å and 3 Bi at 2.69 Å", "S": "3 Ir at 2.46 Å and 1 Bi at 2.64 Å"}, "shortest_distances_of_other_pairs_Å": {"Bi–Bi": 3.79}, "lowest_mixture_of_other_formulas": [{"formula": "BiIr4S8", "space_group": "C2/m", "share_of_atoms": 0.542, "formation_energy_eV_per_atom": -0.532, "structure_is_by_analogy": true}, {"formula": "IrBi2", "space_group": "P2_1/c", "share_of_atoms": 0.438, "formation_energy_eV_per_atom": -0.058, "structure_is_from": "the Materials Project"}, {"formula": "Ir", "share_of_atoms": 0.021}], "energy_above_that_mixture_meV_per_atom": -31}, "measured": ["Measured: density 12.41 g/cm³ (pyrite type, 298 K, ordered, X-ray density)."], "notes_on_the_results": {"notes": ["Through its 3 S, Ir shares corners with 6 Ir (Ir–S–Ir 117°). That count leaves out Bi.", "Another structure of this formula, one built by analogy with a form of IrSbS, in space group Pca2_1, lies 18 meV per atom above the crystal.", "The relaxed crystal is itself among the listed phases, one from the Materials Project, and the Materials Project or the COD lists a sample in its space group.", "No moments survive from a start with parallel spins.", "The band gap is indirect, from a point near k = (0.37, 0, 0.34) to a point near k = (0.45, 0.45, 0.45). The least direct gap lies at a point near k = (0.32, 0.02, 0.26). Here k is in the reciprocal axes of the conventional cell."]}, "run_times": {"relaxation_and_ground_state": ["r²SCAN single point, 3 runs (12 atoms): from 5 s (32 k-points) to 13 s (54 k-points, spin-polarised) on 4 vCPUs, summing to 28 s.", "r²SCAN relaxation (12 atoms, 5×5×5 k-mesh, 6 steps): 63 s on 4 vCPUs (AMD EPYC 7571).", "r²SCAN single point with band energies, 6 runs (12 atoms, 54 k-points): from 8 s (bands at 7 k-points) to 16 s (bands at 32 k-points) on 4 vCPUs (AMD EPYC), summing to 69 s.", "r²SCAN+SOC single point with band energies, 3 runs (12 atoms, 32 k-points): from 12 s (bands at 11 k-points) to 18 s (with a search for the band edges over many further k-points) on 16 vCPUs (AMD EPYC), summing to 44 s.", "Together these used 22 vCPU-minutes."]}}